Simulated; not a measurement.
{"formula": "Ni2TeSe", "space_group": "Amm2", "property": "band gap", "method": {"name": "HSE06, without phonons or spin–orbit coupling", "program": "dft", "known_error": "In our tests HSE06 closed several narrow gaps, of up to 0.3 eV, and an optical one of 0.75 eV. A zero can also be false where the real crystal has a lower symmetry."}, "notes": ["The calculation keeps the crystal's symmetry, so it could miss a gap that needs orbitals or charges to order, or atoms to pair."], "values": {"band_gap_eV": 0.0, "band_gap_with_spin_orbit_eV": null}, "structure": {"cell": {"a": 4.45, "b": 4.819, "c": 6.698}, "sites": [["Ni", "2a", 0, 0, 0], ["Ni", "2b", 0.5, 0, 0.2053], ["Te", "2a", 0, 0, 0.3773], ["Se", "2b", 0.5, 0, 0.8497]], "relaxed_in": "r²SCAN", "starting_structure": "a calculated one from the Alexandria database"}, "ground_state": {"method": "r²SCAN", "program": "dft", "energy_above_hull_meV_per_atom": 118, "band_gap_eV": 0.0, "band_gap_with_spin_orbit_eV": 0.0, "magnetic_order": "none"}, "notes_on_the_results": {"notes": ["HSE06 with spin–orbit coupling wasn't run, since so plain a metal would have no gap with it either."]}, "run_times": {"this_property": ["HSE06 single point with band energies (4 atoms, 216 k-points, bands at 10 k-points): 19 s on 16 vCPUs (Intel Xeon).", "HSE06 single point (4 atoms, 216 k-points): 11 s on 16 vCPUs (Intel Xeon).", "Together these used 8.0 vCPU-minutes."]}}